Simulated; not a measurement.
{"formula": "CrSi", "space_group": "P2_13", "property": "relaxed structure and ground state", "method": {"name": "BEEF-vdW", "program": "VASP 6.6.1", "in_general": "The crystal is relaxed with density functional theory in VASP, a plane-wave PAW code, using BEEF-vdW, a nonlocal van der Waals functional that was trained on molecules, solids and surfaces, with spin. DFT starts from a learned potential's guess (PET-MAD or PET-OMat) where that lies near the starting structure, and from the starting structure too where the guess goes far. A few collinear magnetic orders are tried wherever a moment survives, and the relaxation keeps the starting symmetry unless such an order lowers it. All this is at 0 K, for perfectly ordered crystals, without zero-point energy, spin–orbit coupling or a Hubbard U. VASP gives the energies, forces and stresses, and our own optimiser moves the atoms and the cell, with the stress corrected for the finite cutoff."}, "caution": "Some of these results are doubtful; see the notes after them.", "values": {"volume_Å3_per_atom": 12.13, "density_g_per_cm3": 5.48, "formation_energy_eV_per_atom": -0.261, "band_gap_eV": 0.0, "magnetic_order": "ferromagnetic", "net_spin_moment_μB_per_formula_unit": 0.62, "largest_atomic_spin_moment_μB": 0.59}, "structure": {"cell": {"a": 4.595}, "sites": [["Cr", "4a", 0.1119, 0.1119, 0.1119], ["Si", "4a", 0.4027, 0.4027, 0.4027]], "relaxed_in": "BEEF-vdW", "starting_structure": "a measured one from the Crystallography Open Database", "before_relaxation": {"space_group": "P2_13", "cell": {"a": 4.62}, "sites": [["Cr", "4a", 0.114, 0.114, 0.114], ["Si", "4a", 0.404, 0.404, 0.404]]}}, "measured": ["Measured at an unlisted temperature: a = 4.620 Å (Arkiv foer Kemi, Mineralogi och Geologi, A 11, 1, 1934; COD 1010034). Cells that old were often given in kX units, and so may be 0.2% too short. The relaxed volume is 1.6% smaller. In the measured cell, the relaxed fractional coordinates put every atom within 0.02 Å of its measured place."], "notes_on_the_results": {"notes": ["Relaxed CrSi: space group P2_13, 8 atoms in the primitive cell, 12.13 Å³ per atom, 5.48 g/cm³", "Neighbours: Cr has 7 Si (1 at 2.31, 3 at 2.43 and 3 at 2.55 Å) and 6 Cr at 2.82 Å. Si has 7 Cr (1 at 2.31, 3 at 2.43 and 3 at 2.55 Å). The shortest Si–Si distance is 2.84 Å.", "Formation energy: −0.261 eV per atom, from antiferromagnetic bcc Cr (space group Im-3m) and Si (space group Fd-3m).", "Magnetism: undecided, since the lowest states are too close to rank with confidence. One has opposed spins and no net moment, and the results here are for another, which is ferromagnetic, with a net moment of 0.62 μB per formula unit (μ₀M = 0.299 T). The moments within atomic spheres, whose radii are about 0.4 of each atom's shortest bond and so grow with it, are Cr 0.59 μB. DFT often gives a metal weak moments that the real one lacks, so these may not be real.", "This is the lowest state found from 15 collinear starts. On the structure relaxed from parallel spins, rougher runs with fewer k-points give the states these energies in meV per Cr, by the share of Cr–Cr pairs that are opposed: parallel, 0; 1/3 at 2.82 Å and 2/3 at 4.17 Å (0.4 μB on Cr), +1.0; none at 2.82 Å and all at 4.17 Å (0.5 μB on only half of the Cr), +1.6; all at 2.82 Å and all at 4.17 Å (0.5 μB on only half of the Cr), +1.8. With each relaxed and with the full k-points, the best other state lies 2.2 meV per Cr higher. The list leaves out the state without moments, which lies at +5.5.", "Band gap (BEEF-vdW): none, so it is a metal. The density of states at the Fermi level, averaged over about 0.1 eV, is 0.97 per eV per atom. Its spin polarisation is 18%, in favour of the majority spin."]}, "run_times": {"this_calculation": ["VASP, BEEF-vdW single point, 11 runs (8 atoms): from 26 s to 3.4 min (both of those: 250 k-points, spin-polarised, light settings) on 16 vCPUs (AMD EPYC), summing to 12 min.", "VASP, BEEF-vdW single point, 10 runs (16 atoms, spin-polarised): from 4.2 min (128 k-points, light settings) to 10 min (216 k-points) on 32 vCPUs, summing to 59 min.", "The learned potential PET-OMat, finite-difference Hessian to precondition DFT's relaxation, 11 runs: from 7 s (8 atoms) to 12 s (16 atoms) on 4 vCPUs (Intel Xeon), summing to 98 s.", "VASP, BEEF-vdW relaxation, 3 runs (8 atoms, 250 k-points, 3 steps): from 88 s to 2.3 min (spin-polarised) on 16 vCPUs (AMD EPYC), summing to 5.6 min.", "VASP, BEEF-vdW relaxation, 8 runs (16 atoms, spin-polarised): from 7.4 min (5×5×5 k-mesh, 3 steps) to 42 min (90 k-points, 7 steps) on 32 vCPUs, summing to 2.7 h.", "VASP, BEEF-vdW single point with band energies (8 atoms, 432 k-points, bands at 69 k-points, spin-polarised): 1.8 min on 16 vCPUs (AMD EPYC).", "Together these used 123 vCPU-hours."]}}